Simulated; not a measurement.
{"material": "amorphous Ta₂O₅ on InAs", "family": "amorphous insulators on silicon, germanium and other cubic channels", "design": {"channel": "InAs", "host": "Ta", "guest": null, "share": 0.2, "nitrogen": 0}, "what": "one periodic stack of amorphous Ta₂O₅ and InAs(001), with two interfaces", "formula": "In48Ta42As40O117", "method": "A stack is periodic, with two abrupt interfaces on InAs(001), and has no native oxide, interlayer, hydrogen or fixed charge. Both of the channel's faces end in In. The insulator has just enough extra anions to take the electrons of the faces' cut bonds. The insulator was melted and quenched between the faces by the learned potential PET-MAD, with every mass set to 25 u, under restraints that keep the channel whole, its back bonds free of anions, the anions apart and the film unpolarised. Then r²SCAN relaxed it for up to about eight steps at one k-point, with the channel's inner planes held, and lined up the two sides by the potentials at their atoms. The insulator's edges are medians over 6 cells of the glass alone, which PET-MAD quenched and r²SCAN relaxed. They are from PBE0 with 1/ε∞ of exact exchange, in one snapshot of PET-MAD's zero-point and 300 K vibrations. The channel's edges are HSE06's at r²SCAN's lattice, with the valence edge raised as spin–orbit coupling raises r²SCAN's. The code is our DFT code, but for the channel's lattice and spin–orbit shift and the glass's ε∞, which are VASP's.", "check_against_measurements": {"summary": "This method failed its check, against internal photoemission from one group on 12 channels and photoemission from seven groups on silicon. Between channels, a change in the insulator's conduction edge over the channel's valence edge was 0.68 eV off (root mean square), where 0.5 was allowed and predicting no change gives 0.70. A change of insulator was 0.69 eV off for electrons, against 0.64, and 0.87 for holes, against 0.92. Without silica, both were about twice as far off as predicting no change. Against internal photoemission, the conduction edges of insulators other than silica lay 0.5 eV too low on silicon, on average, and 0.5 eV too high on germanium. Barriers for holes were 0.7 eV too high on average, and Al₂O₃'s and HfO₂'s on silicon 0.9 to 2.3 eV too high. Nine of the alloy channels weren't compared, SiGe among them. The channel's gap, which the barrier for electrons subtracts, is unchecked, as are the density, the permittivity and the bonds.", "properties": {}}, "caveats": ["The potential feels no long-range field, and it sets where the ions near the interface end up, and so the interface's dipole. Melting eight pairs again in r²SCAN moved their mean barriers by up to 0.7 eV, and the standard errors leave that out.", "A stack has a gap if r²SCAN gives it over 0.3 eV at its one k-point. The others are averaged in, and the mean is unsound if they are the majority.", "By our own rule, a cell is partly crystallised if its cations' strongest Bragg peak is over half a perfect crystal's. Glassy ones have 0.15 to 0.4 of it, and some lie between.", "The hybrid's gaps of these glasses can miss those of real films by about 2 eV either way. Silica's is 9.9 eV against a measured 8.9 (Afanas'ev and Stesmans, 2000)."], "this_stack": {"electron_barrier_ev": 2.743, "hole_barrier_ev": 2.7, "r2scan_gap_at_one_k_point_ev": 1.326}, "mean_of_all_stacks": {"electron_barrier_ev": 2.494, "hole_barrier_ev": 2.949, "percent_with_a_gap": 100.0}, "partly_crystallised": false, "strongest_bragg_peak_of_the_cations": 0.188, "mean_atom_of_the_channel_faces": {"bonds_to_insulator_anions": 2.438, "bonds_to_insulator_cations": 0.25, "bonds_along_the_face": 0.0, "share_with_under_four_bonds": 0.0}, "largest_force_left_ev_angstrom": 0.058, "quench_ps": 13.8, "structure_from_learned_potential": {"lattice_angstrom": [[12.219, 0.0, 0.0], [0.0, 12.219, 0.0], [0.0, 0.0, 33.921]], "sites_fractional": [["In", 0.9843, 0.9966, 0.4406], ["In", 0.2135, 0.2571, 0.4563], ["In", 0.9916, 0.5183, 0.4408], ["In", 0.2277, 0.7279, 0.4649], ["In", 0.5131, 0.0159, 0.4537], ["In", 0.7534, 0.2536, 0.4403], ["In", 0.4704, 0.4894, 0.4446], ["In", 0.7285, 0.7166, 0.4494], ["As", 0.1213, 0.3817, 0.4026], ["As", 0.3601, 0.1238, 0.4123], ["As", 0.1245, 0.8626, 0.4075], ["As", 0.3589, 0.6373, 0.4074], ["As", 0.6088, 0.3697, 0.4035], ["As", 0.8719, 0.1256, 0.3964], ["As", 0.6224, 0.8725, 0.4094], ["As", 0.8596, 0.6282, 0.3975], ["In", 0.0033, 0.2545, 0.3576], ["In", 0.2469, 0.9947, 0.3627], ["In", 0.0009, 0.7521, 0.359], ["In", 0.2522, 0.5032, 0.3597], ["In", 0.4854, 0.2373, 0.3609], ["In", 0.7426, 0.9906, 0.3589], ["In", 0.497, 0.7504, 0.3616], ["In", 0.7402, 0.4902, 0.3584], ["As", 0.125, 0.125, 0.3152], ["As", 0.375, 0.375, 0.3152], ["As", 0.125, 0.625, 0.3152], ["As", 0.375, 0.875, 0.3152], ["As", 0.625, 0.125, 0.3152], ["As", 0.875, 0.375, 0.3152], ["As", 0.625, 0.625, 0.3152], ["As", 0.875, 0.875, 0.3152], ["In", 0.0, 0.0, 0.2702], ["In", 0.25, 0.25, 0.2702], ["In", 0.0, 0.5, 0.2702], ["In", 0.25, 0.75, 0.2702], ["In", 0.5, 0.0, 0.2702], ["In", 0.75, 0.25, 0.2702], ["In", 0.5, 0.5, 0.2702], ["In", 0.75, 0.75, 0.2702], ["As", 0.125, 0.375, 0.2251], ["As", 0.375, 0.125, 0.2251], ["As", 0.125, 0.875, 0.2251], ["As", 0.375, 0.625, 0.2251], ["As", 0.625, 0.375, 0.2251], ["As", 0.875, 0.125, 0.2251], ["As", 0.625, 0.875, 0.2251], ["As", 0.875, 0.625, 0.2251], ["In", 0.0, 0.25, 0.1801], ["In", 0.25, 0.0, 0.1801], ["In", 0.0, 0.75, 0.1801], ["In", 0.25, 0.5, 0.1801], ["In", 0.5, 0.25, 0.1801], ["In", 0.75, 0.0, 0.1801], ["In", 0.5, 0.75, 0.1801], ["In", 0.75, 0.5, 0.1801], ["As", 0.125, 0.125, 0.1351], ["As", 0.375, 0.375, 0.1351], ["As", 0.125, 0.625, 0.1351], ["As", 0.375, 0.875, 0.1351], ["As", 0.625, 0.125, 0.1351], ["As", 0.875, 0.375, 0.1351], ["As", 0.625, 0.625, 0.1351], ["As", 0.875, 0.875, 0.1351], ["In", 0.0038, 0.9977, 0.0908], ["In", 0.2451, 0.2534, 0.0906], ["In", 0.0042, 0.5, 0.0887], ["In", 0.2527, 0.7472, 0.088], ["In", 0.5091, 0.9917, 0.0916], ["In", 0.7536, 0.2469, 0.0912], ["In", 0.497, 0.5052, 0.0932], ["In", 0.7558, 0.7431, 0.0902], ["As", 0.1228, 0.3713, 0.0421], ["As", 0.382, 0.1241, 0.0519], ["As", 0.129, 0.8798, 0.0426], ["As", 0.3875, 0.6249, 0.0437], ["As", 0.6325, 0.3877, 0.0533], ["As", 0.8734, 0.1162, 0.047], ["As", 0.6344, 0.8694, 0.0452], ["As", 0.8838, 0.6301, 0.0418], ["In", 0.9824, 0.2427, 0.9981], ["In", 0.269, 0.0044, 0.0039], ["In", 0.9785, 0.79, 0.9975], ["In", 0.2699, 0.487, 0.0016], ["In", 0.4898, 0.2731, 0.0147], ["In", 0.7502, 0.9977, 0.9968], ["In", 0.5409, 0.7247, 0.9979], ["In", 0.7598, 0.4899, 0.002], ["O", 0.0638, 0.3112, 0.9489], ["O", 0.0693, 0.6594, 0.4714], ["Ta", 0.7218, 0.2615, 0.9517], ["O", 0.8276, 0.214, 0.495], ["O", 0.5166, 0.5354, 0.919], ["O", 0.266, 0.7377, 0.679], ["O", 0.8481, 0.7079, 0.4927], ["O", 0.1605, 0.1934, 0.63], ["O", 0.5115, 0.8419, 0.6031], ["Ta", 0.6725, 0.5669, 0.9193], ["O", 0.3607, 0.0923, 0.6126], ["Ta", 0.3118, 0.7749, 0.9368], ["Ta", 0.1471, 0.1979, 0.9307], ["O", 0.7811, 0.6552, 0.8148], ["Ta", 0.392, 0.1783, 0.8798], ["Ta", 0.6692, 0.706, 0.7761], ["O", 0.6952, 0.9338, 0.5339], ["Ta", 0.9731, 0.6158, 0.9089], ["O", 0.6227, 0.9521, 0.9573], ["O", 0.7441, 0.2221, 0.655], ["Ta", 0.5012, 0.1757, 0.5971], ["O", 0.8373, 0.5575, 0.9271], ["Ta", 0.9329, 0.3442, 0.5044], ["O", 0.6215, 0.1677, 0.7317], ["Ta", 0.7788, 0.8104, 0.8671], ["O", 0.3761, 0.8729, 0.8124], ["O", 0.4061, 0.3818, 0.9794], ["O", 0.1022, 0.6661, 0.8696], ["O", 0.0533, 0.7269, 0.6382], ["Ta", 0.2145, 0.543, 0.8878], ["O", 0.0096, 0.105, 0.9505], ["O", 0.1848, 0.5804, 0.6182], ["O", 0.2874, 0.2263, 0.833], ["Ta", 0.046, 0.2598, 0.6557], ["O", 0.4707, 0.0933, 0.9188], ["O", 0.4729, 0.5348, 0.7289], ["O", 0.8665, 0.8926, 0.8237], ["O", 0.356, 0.7388, 0.7487], ["O", 0.8685, 0.3831, 0.4539], ["O", 0.6962, 0.4923, 0.8679], ["O", 0.4587, 0.6602, 0.66], ["O", 0.5813, 0.5842, 0.7958], ["O", 0.0201, 0.6943, 0.9512], ["O", 0.7848, 0.8043, 0.7516], ["O", 0.6098, 0.2028, 0.9798], ["O", 0.5086, 0.217, 0.6525], ["O", 0.5584, 0.3447, 0.7791], ["Ta", 0.5014, 0.6895, 0.6082], ["O", 0.6836, 0.613, 0.7322], ["O", 0.2643, 0.4417, 0.5499], ["O", 0.2109, 0.1367, 0.9746], ["O", 0.1888, 0.0142, 0.6744], ["Ta", 0.7973, 0.2525, 0.5972], ["O", 0.2606, 0.5353, 0.7119], ["O", 0.4739, 0.7749, 0.9419], ["O", 0.76, 0.4105, 0.6091], ["O", 0.6479, 0.1053, 0.4778], ["O", 0.3221, 0.6378, 0.5089], ["O", 0.2413, 0.3664, 0.7623], ["O", 0.8946, 0.6185, 0.5662], ["O", 0.8873, 0.1183, 0.8752], ["Ta", 0.5638, 0.1914, 0.7871], ["O", 0.2215, 0.8881, 0.6128], ["O", 0.1472, 0.0376, 0.5694], ["O", 0.1188, 0.1199, 0.8825], ["Ta", 0.0727, 0.6051, 0.8176], ["O", 0.8796, 0.5781, 0.6403], ["O", 0.5985, 0.6175, 0.4724], ["Ta", 0.2548, 0.8231, 0.7832], ["O", 0.753, 0.4485, 0.7793], ["O", 0.4651, 0.5671, 0.5724], ["Ta", 0.5546, 0.8985, 0.5493], ["O", 0.9285, 0.2146, 0.6256], ["O", 0.6605, 0.6219, 0.9744], ["O", 0.2887, 0.2244, 0.5105], ["O", 0.8342, 0.3248, 0.9852], ["O", 0.1257, 0.6453, 0.5482], ["O", 0.6803, 0.4164, 0.9483], ["Ta", 0.2215, 0.0455, 0.6196], ["O", 0.078, 0.5004, 0.9116], ["O", 0.6342, 0.3948, 0.7032], ["O", 0.1983, 0.9071, 0.7425], ["O", 0.195, 0.6883, 0.7953], ["O", 0.6859, 0.7081, 0.8964], ["Ta", 0.1075, 0.0317, 0.722], ["O", 0.705, 0.2526, 0.8946], ["O", 0.3307, 0.7085, 0.5931], ["Ta", 0.5691, 0.581, 0.5264], ["O", 0.5234, 0.9115, 0.8734], ["O", 0.3633, 0.9317, 0.9592], ["Ta", 0.7785, 0.5574, 0.5983], ["Ta", 0.0347, 0.5637, 0.6432], ["O", 0.0128, 0.8272, 0.5313], ["O", 0.9847, 0.953, 0.7429], ["O", 0.3027, 0.6727, 0.8953], ["Ta", 0.5012, 0.9449, 0.9276], ["O", 0.886, 0.9142, 0.9685], ["Ta", 0.7676, 0.0691, 0.5127], ["Ta", 0.2047, 0.7429, 0.631], ["O", 0.6649, 0.8198, 0.8261], ["O", 0.97, 0.5003, 0.5057], ["O", 0.7002, 0.5352, 0.545], ["O", 0.5493, 0.8032, 0.7691], ["Ta", 0.1667, 0.9714, 0.8731], ["O", 0.2817, 0.2591, 0.9107], ["O", 0.0414, 0.4076, 0.6338], ["O", 0.0637, 0.2832, 0.4923], ["Ta", 0.2757, 0.2271, 0.7802], ["O", 0.9424, 0.5471, 0.8454], ["Ta", 0.3611, 0.352, 0.5221], ["Ta", 0.9106, 0.015, 0.922], ["Ta", 0.7952, 0.2201, 0.853], ["Ta", 0.4144, 0.4214, 0.9219], ["O", 0.1711, 0.496, 0.8355], ["Ta", 0.3732, 0.6375, 0.7091], ["O", 0.805, 0.1211, 0.5647], ["O", 0.0837, 0.3379, 0.7053], ["O", 0.4966, 0.4474, 0.5081], ["O", 0.4952, 0.1826, 0.8375], ["O", 0.7803, 0.9327, 0.8977], ["O", 0.7117, 0.18, 0.8091], ["O", 0.0259, 0.1397, 0.6947], ["Ta", 0.5292, 0.8966, 0.8149], ["O", 0.4375, 0.2787, 0.5645], ["O", 0.2074, 0.8709, 0.9122], ["O", 0.5365, 0.043, 0.5725], ["O", 0.5631, 0.7343, 0.5434], ["O", 0.8853, 0.3262, 0.5576], ["O", 0.2529, 0.7122, 0.9785], ["O", 0.4745, 0.9267, 0.5048], ["O", 0.2728, 0.4928, 0.9409], ["O", 0.3101, 0.0394, 0.8733], ["O", 0.0159, 0.9405, 0.8933], ["O", 0.2331, 0.8582, 0.507], ["O", 0.1691, 0.1276, 0.7601], ["O", 0.865, 0.9873, 0.4852], ["Ta", 0.1368, 0.4571, 0.7325], ["O", 0.5591, 0.025, 0.7911], ["Ta", 0.627, 0.2519, 0.6865], ["O", 0.4839, 0.2978, 0.9027], ["O", 0.0894, 0.0331, 0.4869], ["O", 0.0562, 0.5564, 0.6959], ["O", 0.0477, 0.5013, 0.773], ["O", 0.6532, 0.6415, 0.6133], ["Ta", 0.9735, 0.6699, 0.5199], ["Ta", 0.9123, 0.8458, 0.7755], ["O", 0.3408, 0.4551, 0.8743], ["O", 0.64, 0.2347, 0.5876], ["O", 0.9915, 0.7222, 0.7854], ["O", 0.795, 0.1186, 0.9502], ["Ta", 0.6067, 0.4816, 0.7538], ["O", 0.8631, 0.3486, 0.8402], ["O", 0.3402, 0.3861, 0.4661], ["Ta", 0.2651, 0.5986, 0.5572], ["Ta", 0.799, 0.5007, 0.8279], ["Ta", 0.1199, 0.9381, 0.5269], ["O", 0.1627, 0.9073, 0.8228], ["O", 0.9037, 0.7366, 0.8811], ["O", 0.4096, 0.184, 0.7621]]}, "structure_after_r2scan": {"lattice_angstrom": [[12.219, 0.0, 0.0], [0.0, 12.219, 0.0], [0.0, 0.0, 33.921]], "sites_fractional": [["In", 0.9864, 0.9899, 0.4439], ["In", 0.219, 0.2599, 0.455], ["In", 0.9909, 0.5152, 0.4415], ["In", 0.2257, 0.7264, 0.466], ["In", 0.5101, 0.0122, 0.4531], ["In", 0.7562, 0.2498, 0.4392], ["In", 0.4716, 0.4904, 0.4443], ["In", 0.7344, 0.7197, 0.4535], ["As", 0.1228, 0.3837, 0.4024], ["As", 0.3603, 0.1235, 0.4118], ["As", 0.127, 0.8614, 0.4086], ["As", 0.36, 0.6395, 0.4077], ["As", 0.6103, 0.3692, 0.4042], ["As", 0.8791, 0.1221, 0.3974], ["As", 0.6256, 0.8705, 0.4104], ["As", 0.8592, 0.63, 0.3994], ["In", 0.0041, 0.2553, 0.358], ["In", 0.246, 0.994, 0.3626], ["In", 0.0008, 0.7519, 0.3598], ["In", 0.2543, 0.5055, 0.3598], ["In", 0.4868, 0.2381, 0.3611], ["In", 0.7445, 0.9916, 0.3599], ["In", 0.4987, 0.7509, 0.362], ["In", 0.7414, 0.4916, 0.3592], ["As", 0.125, 0.125, 0.3152], ["As", 0.375, 0.375, 0.3152], ["As", 0.125, 0.625, 0.3152], ["As", 0.375, 0.875, 0.3152], ["As", 0.625, 0.125, 0.3152], ["As", 0.875, 0.375, 0.3152], ["As", 0.625, 0.625, 0.3152], ["As", 0.875, 0.875, 0.3152], ["In", 0.0, 0.0, 0.2702], ["In", 0.25, 0.25, 0.2702], ["In", 0.0, 0.5, 0.2702], ["In", 0.25, 0.75, 0.2702], ["In", 0.5, 0.0, 0.2702], ["In", 0.75, 0.25, 0.2702], ["In", 0.5, 0.5, 0.2702], ["In", 0.75, 0.75, 0.2702], ["As", 0.125, 0.375, 0.2251], ["As", 0.375, 0.125, 0.2251], ["As", 0.125, 0.875, 0.2251], ["As", 0.375, 0.625, 0.2251], ["As", 0.625, 0.375, 0.2251], ["As", 0.875, 0.125, 0.2251], ["As", 0.625, 0.875, 0.2251], ["As", 0.875, 0.625, 0.2251], ["In", 0.0, 0.25, 0.1801], ["In", 0.25, 0.0, 0.1801], ["In", 0.0, 0.75, 0.1801], ["In", 0.25, 0.5, 0.1801], ["In", 0.5, 0.25, 0.1801], ["In", 0.75, 0.0, 0.1801], ["In", 0.5, 0.75, 0.1801], ["In", 0.75, 0.5, 0.1801], ["As", 0.125, 0.125, 0.1351], ["As", 0.375, 0.375, 0.1351], ["As", 0.125, 0.625, 0.1351], ["As", 0.375, 0.875, 0.1351], ["As", 0.625, 0.125, 0.1351], ["As", 0.875, 0.375, 0.1351], ["As", 0.625, 0.625, 0.1351], ["As", 0.875, 0.875, 0.1351], ["In", 0.0019, 0.9997, 0.0898], ["In", 0.2446, 0.2536, 0.0905], ["In", 0.0036, 0.5004, 0.0882], ["In", 0.2526, 0.7474, 0.0871], ["In", 0.5085, 0.9921, 0.091], ["In", 0.7519, 0.2486, 0.0906], ["In", 0.496, 0.5068, 0.0918], ["In", 0.7541, 0.7442, 0.0893], ["As", 0.1199, 0.3684, 0.0416], ["As", 0.3841, 0.128, 0.051], ["As", 0.1301, 0.8828, 0.0419], ["As", 0.3832, 0.6241, 0.0413], ["As", 0.6361, 0.3929, 0.0517], ["As", 0.8704, 0.1181, 0.0459], ["As", 0.6316, 0.8696, 0.0436], ["As", 0.8843, 0.6317, 0.0408], ["In", 0.9796, 0.2429, 0.9959], ["In", 0.271, 0.0074, 0.0032], ["In", 0.9783, 0.7936, 0.9969], ["In", 0.2656, 0.4811, 0.0002], ["In", 0.4923, 0.2781, 0.0137], ["In", 0.7466, 0.0012, 0.9954], ["In", 0.5373, 0.7245, 0.9961], ["In", 0.7638, 0.4928, 0.9982], ["O", 0.0698, 0.3157, 0.9492], ["O", 0.0658, 0.6573, 0.473], ["Ta", 0.7184, 0.2633, 0.9495], ["O", 0.8328, 0.2012, 0.4931], ["O", 0.5135, 0.5383, 0.9182], ["O", 0.2646, 0.7446, 0.6729], ["O", 0.8471, 0.6947, 0.4989], ["O", 0.1671, 0.1951, 0.6314], ["O", 0.5143, 0.8379, 0.6023], ["Ta", 0.6687, 0.5696, 0.9174], ["O", 0.3567, 0.0829, 0.6113], ["Ta", 0.3107, 0.7801, 0.9354], ["Ta", 0.1473, 0.2012, 0.929], ["O", 0.7774, 0.6587, 0.8143], ["Ta", 0.3898, 0.1829, 0.8762], ["Ta", 0.6663, 0.7081, 0.7751], ["O", 0.693, 0.926, 0.533], ["Ta", 0.9702, 0.6186, 0.9081], ["O", 0.6189, 0.9576, 0.9561], ["O", 0.748, 0.2184, 0.654], ["Ta", 0.4981, 0.168, 0.5969], ["O", 0.8346, 0.5599, 0.927], ["Ta", 0.9372, 0.3338, 0.5034], ["O", 0.6262, 0.1697, 0.7299], ["Ta", 0.7772, 0.8124, 0.865], ["O", 0.3721, 0.8826, 0.8083], ["O", 0.4027, 0.382, 0.9778], ["O", 0.0986, 0.6684, 0.8685], ["O", 0.0456, 0.7263, 0.6355], ["Ta", 0.2117, 0.5462, 0.8866], ["O", 0.0072, 0.1118, 0.9488], ["O", 0.1797, 0.5818, 0.6159], ["O", 0.2858, 0.2275, 0.8286], ["Ta", 0.0448, 0.2605, 0.6529], ["O", 0.4689, 0.097, 0.9151], ["O", 0.4686, 0.5424, 0.7274], ["O", 0.8652, 0.8938, 0.8221], ["O", 0.3491, 0.745, 0.7451], ["O", 0.8701, 0.3773, 0.4543], ["O", 0.6957, 0.4945, 0.8663], ["O", 0.4587, 0.6598, 0.6583], ["O", 0.5788, 0.5855, 0.7937], ["O", 0.017, 0.6959, 0.9507], ["O", 0.7827, 0.8052, 0.7504], ["O", 0.6078, 0.204, 0.9783], ["O", 0.5089, 0.2085, 0.6521], ["O", 0.5604, 0.3484, 0.7769], ["Ta", 0.502, 0.686, 0.6064], ["O", 0.6821, 0.6155, 0.7303], ["O", 0.2692, 0.4356, 0.5499], ["O", 0.214, 0.1349, 0.971], ["O", 0.1684, 0.9966, 0.6682], ["Ta", 0.7975, 0.2405, 0.5952], ["O", 0.2561, 0.5416, 0.7091], ["O", 0.4721, 0.7773, 0.9404], ["O", 0.7586, 0.4013, 0.6086], ["O", 0.6423, 0.1023, 0.4789], ["O", 0.3282, 0.6306, 0.5065], ["O", 0.2354, 0.3676, 0.7575], ["O", 0.9166, 0.5933, 0.5728], ["O", 0.8849, 0.1197, 0.8739], ["Ta", 0.5644, 0.1955, 0.7841], ["O", 0.1958, 0.8833, 0.5988], ["O", 0.1385, 0.0557, 0.5683], ["O", 0.1163, 0.1245, 0.8806], ["Ta", 0.0724, 0.6087, 0.8158], ["O", 0.8653, 0.5744, 0.6444], ["O", 0.6015, 0.6139, 0.4726], ["Ta", 0.25, 0.828, 0.7811], ["O", 0.7517, 0.4534, 0.7771], ["O", 0.4628, 0.5617, 0.5705], ["Ta", 0.5522, 0.8936, 0.5479], ["O", 0.9321, 0.2051, 0.6223], ["O", 0.6593, 0.6239, 0.9727], ["O", 0.2992, 0.2212, 0.5083], ["O", 0.8334, 0.3265, 0.9821], ["O", 0.1348, 0.6366, 0.5458], ["O", 0.6776, 0.4183, 0.9464], ["Ta", 0.2129, 0.0454, 0.6163], ["O", 0.0743, 0.5027, 0.9102], ["O", 0.6286, 0.3951, 0.7004], ["O", 0.1895, 0.9049, 0.7394], ["O", 0.198, 0.6925, 0.7965], ["O", 0.6835, 0.7098, 0.8943], ["Ta", 0.101, 0.0297, 0.7182], ["O", 0.7048, 0.2543, 0.8925], ["O", 0.3321, 0.7064, 0.5916], ["Ta", 0.5746, 0.5746, 0.526], ["O", 0.5192, 0.9126, 0.8712], ["O", 0.3638, 0.9367, 0.9577], ["Ta", 0.7784, 0.5468, 0.5992], ["Ta", 0.0216, 0.5644, 0.6376], ["O", 0.0116, 0.8097, 0.5397], ["O", 0.9774, 0.9601, 0.7414], ["O", 0.2982, 0.676, 0.8945], ["Ta", 0.4993, 0.9497, 0.9255], ["O", 0.8858, 0.9189, 0.9677], ["Ta", 0.7647, 0.0603, 0.5103], ["Ta", 0.1963, 0.7417, 0.6259], ["O", 0.6619, 0.8225, 0.8241], ["O", 0.9752, 0.4898, 0.5061], ["O", 0.7087, 0.5344, 0.5442], ["O", 0.5454, 0.8035, 0.7675], ["Ta", 0.1648, 0.9764, 0.8709], ["O", 0.2806, 0.2645, 0.9074], ["O", 0.0335, 0.4071, 0.6297], ["O", 0.0682, 0.2735, 0.4907], ["Ta", 0.2746, 0.2293, 0.7756], ["O", 0.9408, 0.5509, 0.8431], ["Ta", 0.3676, 0.3491, 0.5217], ["Ta", 0.9089, 0.0178, 0.9209], ["Ta", 0.7954, 0.2222, 0.851], ["Ta", 0.4121, 0.4226, 0.9201], ["O", 0.1681, 0.4985, 0.834], ["Ta", 0.3684, 0.6433, 0.7059], ["O", 0.8033, 0.1105, 0.563], ["O", 0.0757, 0.3411, 0.702], ["O", 0.5057, 0.4385, 0.5078], ["O", 0.4942, 0.1877, 0.8345], ["O", 0.7788, 0.9331, 0.8965], ["O", 0.7102, 0.1825, 0.8077], ["O", 0.0234, 0.1416, 0.6921], ["Ta", 0.5258, 0.9003, 0.8128], ["O", 0.4376, 0.276, 0.5659], ["O", 0.2086, 0.8774, 0.91], ["O", 0.5322, 0.0377, 0.5704], ["O", 0.5622, 0.7276, 0.5431], ["O", 0.8793, 0.3177, 0.5554], ["O", 0.2503, 0.7217, 0.9775], ["O", 0.4719, 0.9192, 0.5033], ["O", 0.2693, 0.4943, 0.9394], ["O", 0.308, 0.0447, 0.8704], ["O", 0.0156, 0.9446, 0.8926], ["O", 0.2301, 0.8473, 0.5111], ["O", 0.1748, 0.1251, 0.7539], ["O", 0.8492, 0.9702, 0.4802], ["Ta", 0.1319, 0.4613, 0.7282], ["O", 0.5582, 0.0277, 0.789], ["Ta", 0.6288, 0.2508, 0.6841], ["O", 0.483, 0.3011, 0.9003], ["O", 0.0719, 0.0054, 0.4956], ["O", 0.0527, 0.555, 0.6899], ["O", 0.0482, 0.5092, 0.7697], ["O", 0.6506, 0.6319, 0.6122], ["Ta", 0.9778, 0.6572, 0.5229], ["Ta", 0.9102, 0.8487, 0.7736], ["O", 0.3399, 0.4611, 0.8728], ["O", 0.6391, 0.224, 0.5878], ["O", 0.9934, 0.7271, 0.7833], ["O", 0.7928, 0.1206, 0.9487], ["Ta", 0.6043, 0.4866, 0.7501], ["O", 0.8625, 0.3519, 0.8386], ["O", 0.3418, 0.3894, 0.4662], ["Ta", 0.275, 0.5927, 0.5554], ["Ta", 0.798, 0.5019, 0.826], ["Ta", 0.12, 0.9203, 0.5361], ["O", 0.1586, 0.9129, 0.8204], ["O", 0.9011, 0.7393, 0.8805], ["O", 0.4115, 0.1905, 0.759]]}, "definitions": "The barrier for holes is the channel's valence edge less the insulator's, and that for electrons is the insulator's conduction edge less the channel's. By our own rule, the glass's valence edge passes over one filled level for every 20 anions, which in oxides usually puts it 0.2 to 0.7 eV under the highest, and with nitrogen can put it further. Its conduction edge passes over up to as many empty levels that are spread over fewer than ten atoms.", "run_times": ["r²SCAN and HSE06 on the channel's crystal in our DFT code (8 atoms): 52 s on 16 vCPUs (AMD EPYC).", "melt, quench and vibrations of the glass with PET-MAD, 6 runs (98 atoms): 900 to 1,981 s each on 4 vCPUs (AMD EPYC, Intel Xeon).", "r²SCAN relaxation of the glass in our DFT code, 6 runs (98 atoms): 135 to 507 s each on 16 vCPUs (AMD EPYC, Intel Xeon).", "levels of the glass in our DFT code, once with HSE06 and twice with dielectric-dependent PBE0, 6 runs (98 atoms): 205 to 414 s each on 16 vCPUs (AMD EPYC).", "melt and quench of the insulator on the channel with PET-MAD, 10 runs (247 atoms): 694 to 2,693 s each on 16 vCPUs (AMD EPYC, Intel Xeon).", "r²SCAN relaxation of the stack in our DFT code, 10 runs (247 atoms): 261 to 708 s each on 16 vCPUs (AMD EPYC, Intel Xeon)."]}